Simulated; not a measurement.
{"formula": "PrCo4B", "space_group": "P6/mmm", "property": "Bader charges", "method": {"name": "r²SCAN, with Bader's analysis of the density", "program": "our DFT code", "known_error": "In our tests on ten compounds of lanthanides with 4f in the core, our DFT code's charge on the lanthanide was 0.03 to 0.08 e higher than VASP's, and no other element's differed by more."}, "notes": ["A Bader charge is not an oxidation state: in a salt it's usually smaller, and in an alloy it also counts how the atoms share the space.", "Our own script averages the atoms' charges, and gives any maximum of the density on a bond between two like atoms of a non-metal or metalloid to those atoms.", "Electrons between the atoms, as in an electride, count as an atom's unless the density has a maximum there.", "The remaining notes are on the crystal's structure and ground state.", "Pr is calculated as trivalent, with its 4f electrons held in the core, so their moment and levels are left out. Its PAW file is pslibrary's, regenerated with an added f projector that was set by agreement with VASP.", "r²SCAN puts the magnetic metals Cr, Fe and Co too low in energy beside many of their compounds, so one that has been made can seem unstable, most of all where that element is among its competing phases.", "r²SCAN can give a metal moments that are too large, or that the real one lacks, and can choose the wrong order."], "caution": "The crystal's structure or ground state is in some doubt; see the notes after the results.", "structure": {"cell": {"a": 5.135, "c": 6.781}, "sites": [["Pr", "1a", 0, 0, 0], ["Pr", "1b", 0, 0, 0.5], ["Co", "2c", "1/3", "2/3", 0], ["Co", "6i", 0.5, 0, 0.2875], ["B", "2d", "1/3", "2/3", 0.5]], "relaxed_in": "r²SCAN", "starting_structure": "a measured one from the Crystallography Open Database"}, "values": {"mean_charges_e": {"Pr": 1.43, "Co": -0.22, "B": -0.54}, "mean_basin_volumes_Å3": {"Pr": 17.8, "Co": 12.8, "B": 8.5}}, "ground_state": {"method": "r²SCAN", "program": "our DFT code", "energy_above_hull_meV_per_atom": 94, "magnetic_order_without_4f_moments": "ferromagnetic", "kind_of_order_is_decided_in_this_method": false}, "notes_on_the_results": {"notes": ["The remaining notes are on the crystal's structure and ground state.", "The magnetic order is undecided, since no other order was obtained on this structure.", "A distortion to a lower symmetry strains the crystal by up to 1.4% and shifts atoms by up to 0.03 Å, which is averaged out in the structure that is given."]}, "run_times": {"this_property": ["Our DFT code, r²SCAN single point with Bader charges (12 atoms, 800 k-points, spin-polarised): 87 s on 16 vCPUs (AMD EPYC)."]}}